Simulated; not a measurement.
{"formula": "Sr2LuTaO6", "space_group": "P2_1/c", "property": "relaxed structure and formation energy", "method": {"name": "r²SCAN", "program": "dft", "known_error": "On oxides and halides in our tests, it missed measured formation enthalpies by 0.07 eV per atom and volumes by 1% on average. Its competing phases and elements may have used any of our builds. Put on one zero, their energies agreed within 0.13 meV per atom in nine of ten, but about one magnetic run in fifty ended in another state."}, "notes": ["A learned potential took the relaxation's first steps, and DFT finished it. No distortion of lower symmetry was looked for, except any that an order of spins or orbitals brings, so the crystal may be unstable against one.", "The values with spin–orbit coupling rest on a further run, with no atom moved. All the others leave it out.", "The hull is built from a list of measured and predicted phases of these elements, in the same method. Most of those were relaxed by a learned potential and then loosely by DFT, which in a few left the potential's cell as it was.", "In our tests the cohesive energies of 22 transition metals missed by 0.4 eV per atom on average, and a compound carries its elements' errors in proportion.", "A label such as O1 counts that element's sites, in the structure's order.", "The formation energy is relative to fcc Sr (ferromagnetic in r²SCAN, unlike the real metal; the moments lower that metal by about 8 meV per Sr atom), hcp Lu (ferromagnetic in r²SCAN, unlike the real metal; the moments lower that metal by about 25 meV per Lu atom), bcc Ta and O₂ molecules.", "In a wide-gap oxide of Ti, V, Nb, Ta, Mo or W, the gap in r²SCAN is typically 0 to 15% below the measured edge of absorption, by our tests.", "With spin–orbit coupling a gap in r²SCAN is usually too narrow, so it needn't be nearer the real one than the gap without."], "structure": {"cell": {"a": 5.776, "b": 5.824, "c": 10.007, "beta": 125.11}, "sites": [["Sr", "4e", 0.2567, 0.0317, 0.7499], ["Lu", "2a", 0, 0, 0], ["Ta", "2d", 0.5, 0, 0.5], ["O", "4e", 0.1886, 0.0189, 0.2627], ["O", "4e", 0.2652, 0.7027, 0.038], ["O", "4e", 0.3396, 0.2262, 0.0403]], "relaxed_in": "r²SCAN", "before_relaxation": {"source": "a guess, made by putting other elements into another crystal's structure, and relaxing or resizing it with learned potentials", "space_group": "P2_1/c", "cell": {"a": 5.763, "b": 5.823, "c": 9.989, "beta": 125.09}, "sites": [["Sr", "4e", 0.2566, 0.031, 0.7495], ["Lu", "2a", 0, 0, 0], ["Ta", "2d", 0.5, 0, 0.5], ["O", "4e", 0.1886, 0.0194, 0.2626], ["O", "4e", 0.265, 0.7033, 0.0376], ["O", "4e", 0.3393, 0.2272, 0.0406]]}}, "values": {"formation_energy_eV_per_atom": -3.482, "energy_above_hull_meV_per_atom": 0, "cohesive_energy_eV_per_atom": 6.77, "band_gap_eV": 4.22, "gap_is_direct": true, "least_direct_gap_eV": 4.22, "density_g_per_cm3": 7.56, "volume_Å3_per_atom": 13.77, "magnetic_order": "none", "formation_energy_with_spin_orbit_eV_per_atom": -3.479, "band_gap_with_spin_orbit_eV": 3.99, "least_direct_gap_with_spin_orbit_eV": 3.99, "dimensions_of_bonding": 3, "is_polar": false, "nearest_neighbours_Å": {"Ta–O": 1.99, "Lu–O": 2.19, "Sr–O": 2.52}, "neighbours": {"Sr": "10 O at 2.52 to 3.29 Å [2 more O at 3.44 to 3.46 Å]", "Lu": "6 O (2 at 2.19 and 4 at 2.20 Å) [LuO₆ octahedron]", "Ta": "6 O (4 at 1.99 and 2 at 2.00 Å) [TaO₆ octahedron]", "O1": "1 Ta at 1.99 Å, 1 Lu at 2.19 Å and 4 Sr (2 at 2.52 to 2.66 and 2 at 3.24 to 3.29 Å)", "O2": "1 Ta at 1.99 Å, 1 Lu at 2.20 Å and 3 Sr (1 at 2.55, 1 at 2.79 and 1 at 2.90 Å)", "O3": "1 Ta at 2.00 Å, 1 Lu at 2.20 Å and 3 Sr (1 at 2.54, 1 at 2.79 and 1 at 2.89 Å)"}, "shortest_distances_of_other_pairs_Å": {"Sr–Lu": 3.41, "Sr–Ta": 3.41}, "lowest_mixture_of_other_formulas": [{"formula": "Sr5Ta4O15", "space_group": "P-3c1", "share_of_atoms": 0.4, "formation_energy_eV_per_atom": -3.329, "structure_is_from": "the Materials Project"}, {"formula": "SrLu2O4", "space_group": "Pnma", "share_of_atoms": 0.35, "formation_energy_eV_per_atom": -3.634, "structure_is_from": "the Materials Project"}, {"formula": "Sr4Ta2O9", "space_group": "P2_1/c", "share_of_atoms": 0.25, "formation_energy_eV_per_atom": -3.276, "structure_is_from": "Alexandria"}], "energy_above_that_mixture_meV_per_atom": -59}, "notes_on_the_results": {"notes": ["Through its 10 O, Sr shares faces with 2 Sr, 2 Lu and 2 Ta, edges with 4 Sr, 2 Lu and 2 Ta, and corners with 8 Sr. Through its 6 O, Lu shares faces with 4 Sr, edges with 4 Sr, and corners with 6 Ta. Through its 6 O, Ta shares faces with 4 Sr, edges with 4 Sr, and corners with 6 Lu.", "Learned potentials relaxed some other structures of this formula and put them higher, and DFT didn't calculate them, so one may still be lower. The nearest are in space groups Fm-3m and Pnn2, and are estimated to lie about 35 and 40 meV per atom higher.", "The relaxed crystal is itself among the listed phases, one built by analogy with a form of Sr₂TmTaO₆.", "No moments survive from a start with parallel spins.", "The band gap is direct, at Γ."]}, "run_times": {"relaxation_and_ground_state": ["The learned potential PET-MAD, first guess at the structure, which DFT may not use (20 atoms): 15 s on 4 vCPUs (AMD EPYC).", "r²SCAN single point, 2 runs (20 atoms): 11 s (24 k-points) and 28 s (36 k-points, spin-polarised) on 4 vCPUs (Intel Xeon).", "r²SCAN single point (20 atoms, 150 k-points): 20 s on 16 vCPUs (Intel Xeon).", "r²SCAN relaxation (20 atoms, 36 k-points, 5 steps): 17 s on 16 vCPUs (Intel Xeon).", "r²SCAN single point with band energies (20 atoms, 36 k-points, bands at 96 k-points): 30 s on 16 vCPUs (Intel Xeon).", "r²SCAN single point with band energies (20 atoms, 36 k-points, bands at 21 k-points): 28 s on 4 vCPUs (Intel Xeon).", "r²SCAN+SOC single point with band energies, 2 runs (20 atoms, 24 k-points): 15 s (with a search for the band edges over many further k-points) and 21 s (bands at 12 k-points) on 16 vCPUs (Intel Xeon).", "Together these used 33 vCPU-minutes."]}}